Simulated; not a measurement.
{"formula": "Ba2P2TeO9", "space_group": "P-1", "property": "point defect", "of": {"defect": "interstitial Ba"}, "method": {"name": "r²SCAN supercell at one k-point, searched from several starting structures in PBEsol, corrected for its size, and set against HSE06's band edges", "program": "VASP 6.6.1, with our DFT code for the band edges and the permittivity, and pydefect 0.10.1 for the correction"}, "notes": ["Charges from +2 to 0 were calculated, in a supercell of 84 atoms whose images lie 10.3 Å apart. There, at one mean-value k-point, away from Γ, VASP relaxed six defect structures with PBEsol, and then, with r²SCAN, the best at each charge that the defect held. A relaxation stops, often at its first step in the second functional, once it is predicted to gain under 4 meV more in the first or 8 meV in the second, and that gain is counted. One that runs out of steps may have up to 50 meV left. The size correction (after Kumagai and Oba) uses a static permittivity of 8.0 to 15.3 by axis.", "The band edges are HSE06's, by our DFT code, 5.2 eV apart. Aligned by the mean electrostatic potential, HSE06's valence-band top lies 0.75 eV below r²SCAN's, and its conduction-band bottom 0.31 eV above r²SCAN's, whose gap is 4.10 eV with the supercell's settings. These values leave out spin–orbit coupling, which narrows the ground state's gap by 0.03 eV. Unless it is said below, a deep level stays put while those edges move, so its depth changes by that edge's shift.", "Only its likeliest places were calculated, so a lower one may have been missed. Only the nearest neighbours are listed, so longer bonds may be left out.", "The remaining notes are on the crystal's structure and ground state.", "The gap in r²SCAN is typically 20 to 30% too narrow, by our tests."], "caution": "Some of these results are doubtful; see the notes after them.", "values": {"stable_charges": null, "transition_levels": null}, "structure": {"cell": {"a": 6.955, "b": 7.407, "c": 8.934, "alpha": 76.84, "beta": 80.1, "gamma": 75.66}, "sites": [["Ba", "2i", 0.1027, 0.3834, 0.2434], ["Ba", "2i", 0.3673, 0.8052, 0.4173], ["P", "2i", 0.1381, 0.1213, 0.6463], ["P", "2i", 0.3775, 0.5193, 0.8172], ["Te", "2i", 0.3525, 0.8883, 0.9555], ["O", "2i", 0.0366, 0.7083, 0.3494], ["O", "2i", 0.0687, 0.9352, 0.6745], ["O", "2i", 0.199, 0.5261, 0.94], ["O", "2i", 0.2767, 0.1104, 0.7763], ["O", "2i", 0.2799, 0.149, 0.4942], ["O", "2i", 0.3302, 0.5211, 0.6568], ["O", "2i", 0.3792, 0.0726, 0.0998], ["O", "2i", 0.4476, 0.6544, 0.1439], ["O", "2i", 0.4688, 0.6999, 0.8051]], "relaxed_in": "r²SCAN", "starting_structure": "a calculated one from the Materials Project"}, "ground_state": {"method": "r²SCAN", "program": "our DFT code", "energy_above_hull_meV_per_atom": 0, "magnetic_order": "none"}, "notes_on_the_results": {"notes": ["The defect's levels aren't settled, since at a charge of 0 the whole cell rearranged. Started from the same rearrangement, the perfect supercell gains nothing that matters in PBEsol, so the rearrangement is the defect's own, and reaches too far for this cell.", "The study goes on without counting those runs of the defect, so none of the numbers below is settled. That leaves no calculated state at a charge of 0, though one there may be stable. It may lie far lower, so any formation energy below may be far too high, and any charge beyond those that were calculated is a guess. As the Fermi level rises through the gap, the defect's charge goes from +2 to +1, then 0. (+2/+1) lies 3.49 eV above the valence-band top and 1.67 eV below the conduction-band bottom. (+1/0) isn't settled: at a charge of 0, a state that holds its electron may be missing. It isn't known whether the defect can turn negative.", "At a charge of +2, it has 6 O at 2.52 to 2.73 Å. At a charge of +1, with one unpaired electron and 73% of the atoms' spin on one Te and one O, it has 6 O at 2.54 to 2.77 Å, and one O atom has moved 0.7 Å away from it.", "Formation energy, not settled: 3.67 eV with the Fermi level in mid-gap (−1.49 eV at the valence-band top and 6.99 eV or less at the conduction-band bottom), under the conditions of growth that favour the defect most, with a chemical potential, counted from the element at 0 K, of −6.05 eV for Ba, in equilibrium with elemental Te, solid Ba₃(PO₄)₂ from the Materials Project and solid BaTe₃O₇ from the Materials Project. Under the conditions that favour it least, it costs 1.36 eV more. Where the energy is below zero, the defect would form until it had moved the Fermi level.", "At a charge of +1 the defect can capture a hole from the valence-band top, which frees 3.49 eV. Its luminescence isn't settled, since its levels aren't, so these numbers are only for information. The atoms then move, by 5.2 amu^½ Å in mass-weighted distance, and give 2.07 eV to phonons, so the emission peaks at 1.42 eV. Of that relaxation, 0.34 eV is the correction for the cell's size, mostly for the ions' polarisation beyond it. The motion and its forces are only those within the cell. By the forces that set off that motion, the phonons' mean energy is 47 meV, and so the Huang–Rhys factor is 44. That makes the band 0.74 eV wide at half its height in the cold, and 0.87 eV at 300 K. The two states' parabolas cross 0.24 eV up, which is the classical barrier to capture without light. Any error in HSE06's gap passes into these energies.", "At a charge of 0 at least one starting structure didn't settle, or rearranged the whole cell, and is left out.", "These further numbers aren't settled. A state at a charge of 0 isn't counted, since the whole cell rearranged. If it is counted, then by r²SCAN's own states, at +2, +1 and 0, the metastable (+1/0) lies 2.52 eV above the valence-band top, and (+2/0) lies 2.15 eV below the conduction-band bottom."], "on_the_method": {"known_error": "This sort of defect wasn't checked systematically, but donors' levels deeper than 0.1 eV were 0.4 eV from measured ones on average, and anion vacancies' 0.6 eV; formation energies were 0.5 eV off for Schottky and Frenkel pairs, nearly all in halides, and a like calculation of neutral oxygen vacancies was 0.8 eV off."}}, "run_times": {"this_property": ["Our DFT code, r²SCAN single point (28 atoms, 24 k-points): 24 s on 4 vCPUs (AMD EPYC).", "Our DFT code, HSE06 single point with band energies (28 atoms, 18 k-points, bands at 3 k-points): 4.6 min on 16 vCPUs (AMD EPYC).", "Our DFT code, r²SCAN single point with band energies (28 atoms, 48 k-points, bands at 4 k-points): 13 s on 16 vCPUs (AMD EPYC).", "Our DFT code, r²SCAN DFPT Γ-point phonons, permittivity and Born charges with their ground state (28 atoms, 24 k-points, further k-points of its own for the field's response): 83 s on 16 vCPUs (AMD EPYC).", "pydefect, finite-size charge corrections, 8 runs: 2 to 3 s each on 4 vCPUs (AMD EPYC), summing to 17 s.", "Its runs, timed or not, include those on the perfect crystal, and any on an element, but not those behind its hull of competing phases."]}}